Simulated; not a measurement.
{"formula": "NbPd4Au3", "space_group": "I4/mmm", "property": "Mössbauer parameters", "of": {"nucleus": "197Au"}, "method": {"name": "r²SCAN", "program": "dft", "known_error": "Those of linear gold(I) were 11 to 38% too small, and those of square-planar gold(III) up to 1.9 mm/s off, most of all where the measured one is near zero."}, "notes": ["Spin–orbit coupling is left out, which can move the gradients at and beside Au. In our tests it moved some heavy elements' by next to nothing, and Bi's in Bi₂Se₃ by over half.", "The line was fitted to shifts from −1.47 to +2.45 mm/s, so one outside that range may be further off."], "caution": "Some of these results are doubtful; see the notes after them.", "structure": {"cell": {"a": 4.041, "c": 15.815}, "sites": [["Nb", "2a", 0, 0, 0], ["Pd", "8g", 0, 0.5, 0.1187], ["Au", "2b", 0, 0, 0.5], ["Au", "4e", 0, 0, 0.2546]], "relaxed_in": "r²SCAN", "starting_structure": "a calculated one from the Alexandria database"}, "values": {"sites": {"Au1": {"isomer_shift_mm_per_s": null, "quadrupole_splitting_mm_per_s": -1.58, "Vzz_1e21_V_per_m2": -14.9, "asymmetry": 0, "Vzz_axis": "along c"}, "Au2": {"isomer_shift_mm_per_s": null, "quadrupole_splitting_mm_per_s": 0.03}}}, "ground_state": {"method": "r²SCAN", "program": "dft", "energy_above_hull_meV_per_atom": 26, "magnetic_order": "none"}, "notes_on_the_results": {"notes": ["The parameters are for atoms at rest. Velocities are for the γ ray of 77.3 keV. The splitting has the sign of eQVzz, for the ground level's tabulated quadrupole moment Q of +547 mb (Stone, IAEA, INDC(NDS)-0833, 2021). A site's number counts its element's sites in the structure's order.", "At Au1 the isomer shift comes out as +3.40 mm/s.", "At Au2 the isomer shift comes out as +0.55 mm/s.", "At Au2, a coarser mesh of k-points changes the quadrupole splitting by 0.01 mm/s.", "So its gradient, in 10²¹ V/m², isn't given as a value: Vzz = +0.32 along c and η = 0.", "By Löwdin's projections in the DFT code, Au1's d orbitals hold 9.57 electrons, and dxy + dx²−y² − (dxz + dyz)/2 − dz² is −0.08, with z along the axis of Vzz; Au2's d orbitals hold 9.76 electrons, and dxy + dx²−y² − (dxz + dyz)/2 − dz² is −0.01, with z along the axis of Vzz. These counts move charge from anions to cations, so they compare only between sites with like neighbours, and to about 0.03 electron. A positive imbalance makes Vzz more positive, but uneven p orbitals, which aren't counted, often outweigh it.", "The isomer shift is against a source in Pt, from the density at the nucleus by a straight line that is fitted to the measured shifts of 12 sites. It misses those by nearly a fifth of their range, so the shift isn't given as a value."]}, "run_times": {"this_property": ["r²SCAN single point with electric field gradients (8 atoms, 3,087 k-points): 2.0 min on 4 vCPUs (Intel Xeon).", "r²SCAN single point with electric field gradients on a coarser k-mesh as a check (8 atoms, 1,600 k-points): 30 s on 4 vCPUs (Intel Xeon).", "r²SCAN single point (8 atoms, 800 k-points): 26 s on 4 vCPUs (AMD EPYC).", "Together these used 12 vCPU-minutes."]}}